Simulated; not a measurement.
{"formula": "FeNi", "space_group": "Pmma", "property": "magnetocrystalline anisotropy and orbital moments", "method": {"name": "r²SCAN with spin–orbit coupling, in the projected form, by second variation, summed by tetrahedra", "program": "dft", "known_error": "On 20 ferromagnetic metals in our tests, given their measured structures and orders, it had the measured easy direction for 16 and the anisotropy constant within a factor of two for 10, but another order can reverse its sign. r²SCAN has no unique form for spins that can tilt. On 60 random magnets with small cells, in the DFT code but with smearing, older PAW data and coarser k-meshes, the spin–orbit part in its multicollinear form, which we trust less, differed from the projected form's by a median of 21%, and had the other sign for 6. In the projected form, second variation came within 10% of self-consistent runs for 56 of the 58 of those that had both."}, "notes": ["The anisotropy field is 2K/M, the magnetic hardness is √(K/μ₀M²), and the bound on the energy product is for a coercivity as large as that field.", "The anisotropy is for 0 K, and includes the dipolar energy. We haven't tested the orbital moments against measurements.", "The remaining notes are on the crystal's structure and ground state.", "r²SCAN puts the magnetic metals Cr, Fe and Co too low in energy beside many of their compounds, so one that has been made can seem unstable, most of all where that element is among its competing phases.", "r²SCAN can give a metal moments that are too large, or that the real one lacks, and can choose the wrong order."], "caution": "The crystal's structure or ground state is in some doubt; see the notes after the results.", "structure": {"cell": {"a": 4.162, "b": 2.497, "c": 4.333}, "sites": [["Fe", "2e", 0.25, 0, 0.1881], ["Ni", "2f", 0.25, 0.5, 0.6799]], "relaxed_in": "r²SCAN", "starting_structure": "a calculated one from the Alexandria database"}, "values": {"anisotropy_constant_MJ_per_m3": 0.67, "anisotropy_energy_meV_per_magnetic_atom": 0.047, "easy_axis": "c", "hard_axis": "b", "direction_is_clear_of_the_k_point_error": true, "anisotropy_field_T": 0.91, "magnetic_hardness_parameter": 0.49, "bound_on_the_energy_product_kJ_per_m3": 691, "spin_magnetisation_T": 1.86, "orbital_moments_μB": {"spins along c": {"Fe": 0.059, "Ni": 0.046}, "spins along a": {"Fe": 0.056, "Ni": 0.045}}}, "measured": ["Measured on FeNi (L1_0, P4/mmm): magnetic anisotropy constant 1.3 MJ/m³ (298 K).", "Measured on FeNi (L1_0, P4/mmm): magnetic anisotropy constant 1.3 MJ/m³ (uniaxial Ku, partially ordered, order parameter 0.4).", "Measured on Ni50Fe50 (Fm-3m): saturation magnetisation 1.596 T (298 K).", "Measured on Ni50Fe50 (fcc, Fm-3m): saturation magnetisation 1.6 T.", "Measured on Fe50Ni50 (Fm-3m): saturation magnetisation 1.6 T (300 K, saturation flux density, quasi-static)."], "ground_state": {"method": "r²SCAN", "program": "dft", "energy_above_hull_meV_per_atom": 40, "magnetic_order": "ferromagnetic"}, "notes_on_the_results": {"notes": ["Spin–orbit coupling is added to the collinear state by second variation. In r²SCAN the spin moments within atomic spheres are Fe 3.02, Ni 0.78 μB. The magnetic atoms are taken to be those of Fe and Ni.", "The easiest direction is c. Spins along a cost 0.047 meV per magnetic atom more, and along b, the hardest, 0.116. The barrier between the first two is K = 0.67 MJ/m³, to within about 0.03 from the k-points and how they are summed.", "In meV per magnetic atom, the energy along a less that along c is made of +0.052 from spin–orbit coupling in second variation with smearing, −0.001 from removing the smearing and −0.004 from the dipolar fields between the atoms (without a sample's shape). Half the change in each element's spin–orbit energy is Fe +0.041, Ni +0.011. That splits what two elements cause together equally between them, and would add up to the first part if second order were exact.", "Orbital moments are means over a site's atoms, projected on orthogonalised (Löwdin) atomic orbitals, in second variation, and positive where parallel to the atom's spin.", "The dipolar part is summed over the spin density of the run without spin–orbit coupling. It leaves out each atom's field on itself, taking an atom to be all the points that lie nearest to it.", "In its projected form, r²SCAN sees the spin density only along the direction that is being tested, so a tilt of the spins away from that direction has no exchange field.", "The finest k-mesh has 6,912 points. The directions' energies are summed on it by tetrahedra, which have no smearing but converge more slowly with the k-mesh. The density, the spin and orbital moments and the elements' shares have a Gaussian smearing of 0.1 eV. The PAW data and the cutoff, of 561 eV, are the defaults of the DFT code.", "The remaining notes are on the crystal's structure and ground state.", "The crystal lies 40 meV per atom above another structure of this formula, a measured one (COD 9010017) in space group P4/mmm."]}, "run_times": {"this_property": ["r²SCAN single point (4 atoms, 864 k-points, spin-polarised): 20 s on 4 vCPUs (Intel Xeon).", "NumPy and SciPy, dipolar sum over the spin density: 2 s on 4 vCPUs (Intel Xeon).", "r²SCAN single point with force-theorem magnetic anisotropy, continued from the converged state (4 atoms, 864 k-points, 6,912-point k-mesh for the non-self-consistent bands, spin-polarised): 2.6 min on 4 vCPUs (Intel Xeon).", "Together these used 12 vCPU-minutes."]}}